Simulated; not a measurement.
{"formula": "C4H6ClCuN10", "space_group": "P2/c", "property": "phonon spectrum", "method": {"name": "harmonic phonons by finite displacements in r²SCAN+rVV10", "program": "Our DFT code for the forces and phonopy 4.13 for the interpolation, with our own scripts for the force constants and sums", "known_error": "In our tests of r²SCAN, 11 of 136 crystals with a measured structure had an imaginary mode, and in 7 crystals whose lowest mode was at 20i to 73i cm⁻¹, VASP's lay within 9 cm⁻¹ of it."}, "notes": ["The force constants are from frozen waves at 8 distinct wavevectors, on a superlattice that is at least 12 Å across.", "The LO–TO splitting is from Born charges and ε∞ found by perturbation theory in our DFT code with r²SCAN.", "The optical frequencies at Γ are without the shift of the longitudinal modes.", "The zone's boundary is listed only where a wave doubles the cell.", "The dispersion's lines are in the reciprocal axes of the conventional cell, and run from Γ up to the wave that doubles the primitive cell. A point with * is interpolated, which is least sure for the lowest branches, and can make a real mode imaginary. At ζ = 0 the longitudinal modes have their shift for that direction. Only the lowest and the highest modes are listed, and … stands for the rest.", "A negative frequency is an imaginary one.", "Wavevectors q are in the reciprocal axes of the conventional cell.", "The remaining notes are on the crystal's structure and ground state.", "r²SCAN+rVV10 puts Cu's and Ag's filled d levels too high, so such a compound's gap is typically 0.6 to 1.1 eV too narrow, and can close."], "caution": "Some of these results are doubtful; see the notes after them.", "values": {"has_imaginary_modes": true, "most_imaginary_frequency_cm-1": -39, "most_imaginary_at": "q = (0, 1/2, 0)", "highest_frequency_cm-1": 3173, "optical_frequencies_at_gamma_cm-1": [-38, -11, 36, 52, 53, 53, 61, 71, 83, 86, 88, 90, 104, 112, 116, 119, 123, 138, 150, 151, 156, 163, 164, 167, 178, 186, 192, 205, 214, 220, 234, 247, 261, 270, 280, 286, 297, 298, 311, 315, 326, 332, 340, 343, 359, 422, 422, 499, 502, 575, 577, 677, 679, 694, 695, 695, 696, 714, 721, 722, 726, 739, 751, 799, 800, 944, 946, 1022, 1028, 1046, 1052, 1059, 1062, 1063, 1064, 1124, 1127, 1129, 1130, 1132, 1133, 1136, 1136, 1220, 1223, 1223, 1224, 1257, 1260, 1277, 1279, 1300, 1301, 1316, 1318, 1345, 1372, 1421, 1426, 1430, 1430, 1452, 1455, 1460, 1462, 1465, 1469, 1474, 1476, 1479, 1488, 1488, 1493, 1532, 1536, 1562, 1569, 3045, 3045, 3046, 3046, 3128, 3128, 3131, 3131, 3171, 3171, 3172, 3172], "highest_longitudinal_frequency_at_gamma_cm-1": 3173, "frequencies_at_zone_boundary_cm-1": {"q = (0, 1/2, 0)": [-39, -16, 18, 24, 41, 60, 62, 65, 66, 70, 70, 81, 85, 85, 89, 98, 106, 111, 119, 134, 141, 150, 151, 159, 164, 164, 169, 178, 186, 186, 209, 209, 213, 236, 241, 259, 269, 277, 288, 295, 301, 311, 322, 326, 331, 342, 347, 352, 423, 423, 498, 501, 575, 577, 676, 679, 695, 695, 696, 700, 714, 721, 721, 724, 739, 752, 799, 800, 944, 945, 1026, 1031, 1045, 1051, 1059, 1059, 1064, 1068, 1124, 1127, 1129, 1130, 1132, 1132, 1136, 1138, 1220, 1222, 1223, 1223, 1256, 1259, 1277, 1278, 1301, 1302, 1316, 1319, 1342, 1375, 1426, 1426, 1427, 1430, 1449, 1455, 1459, 1463, 1467, 1470, 1474, 1479, 1479, 1486, 1489, 1493, 1529, 1533, 1564, 1570, 3046, 3046, 3046, 3046, 3128, 3128, 3131, 3131, 3171, 3172, 3172, 3172], "q = (1/2, 0, 0)": [-38, 16, 19, 21, 38, 46, 46, 48, 59, 59, 79, 84, 85, 90, 103, 108, 113, 119, 122, 126, 134, 147, 150, 156, 156, 164, 174, 181, 185, 195, 209, 215, 217, 234, 238, 261, 265, 272, 284, 295, 300, 311, 312, 326, 333, 343, 346, 357, 423, 425, 497, 501, 574, 578, 676, 679, 695, 696, 696, 698, 714, 721, 722, 723, 740, 751, 800, 800, 945, 945, 1025, 1030, 1046, 1050, 1058, 1058, 1066, 1069, 1125, 1127, 1127, 1129, 1133, 1134, 1136, 1137, 1221, 1221, 1222, 1224, 1256, 1259, 1277, 1279, 1300, 1300, 1317, 1320, 1343, 1372, 1425, 1426, 1428, 1428, 1450, 1453, 1459, 1465, 1465, 1474, 1475, 1479, 1480, 1486, 1489, 1493, 1531, 1531, 1565, 1568, 3045, 3046, 3046, 3046, 3128, 3128, 3131, 3131, 3171, 3171, 3172, 3173], "q = (1/2, 1/2, 0)": [-38, 11, 23, 38, 38, 43, 43, 44, 52, 61, 75, 81, 84, 85, 100, 112, 116, 117, 126, 129, 136, 136, 153, 155, 160, 169, 170, 172, 190, 191, 208, 211, 219, 236, 241, 256, 268, 273, 288, 296, 305, 314, 318, 326, 333, 341, 343, 352, 424, 425, 498, 502, 574, 578, 675, 678, 694, 695, 695, 696, 714, 721, 724, 724, 740, 753, 799, 799, 945, 946, 1023, 1027, 1048, 1052, 1059, 1062, 1062, 1063, 1125, 1126, 1126, 1130, 1132, 1136, 1136, 1136, 1221, 1222, 1223, 1225, 1257, 1260, 1278, 1279, 1301, 1301, 1316, 1319, 1342, 1375, 1424, 1425, 1430, 1432, 1454, 1454, 1459, 1462, 1466, 1467, 1474, 1474, 1479, 1487, 1488, 1494, 1534, 1535, 1564, 1568, 3045, 3046, 3046, 3046, 3128, 3129, 3131, 3131, 3171, 3172, 3172, 3172], "q = (1/2, 0, 1/2)": [-23, -23, 9, 9, 37, 37, 47, 47, 72, 72, 76, 76, 85, 85, 103, 103, 117, 117, 120, 120, 147, 147, 154, 154, 167, 167, 173, 173, 183, 183, 203, 203, 226, 226, 256, 256, 270, 270, 293, 293, 307, 307, 311, 311, 345, 345, 348, 348, 425, 425, 499, 499, 576, 576, 678, 678, 695, 695, 697, 697, 716, 716, 723, 723, 747, 747, 802, 802, 945, 945, 1028, 1028, 1048, 1048, 1058, 1058, 1068, 1068, 1126, 1126, 1128, 1128, 1133, 1133, 1136, 1136, 1221, 1221, 1223, 1223, 1257, 1257, 1279, 1279, 1300, 1300, 1319, 1319, 1353, 1353, 1426, 1426, 1427, 1427, 1451, 1451, 1461, 1461, 1470, 1470, 1477, 1477, 1483, 1483, 1492, 1492, 1530, 1530, 1567, 1567, 3045, 3045, 3046, 3046, 3128, 3128, 3131, 3131, 3171, 3171, 3172, 3172], "q = (1/2, 1/2, 1/2)": [-18, -18, 20, 20, 42, 42, 45, 45, 63, 63, 80, 80, 84, 84, 95, 95, 118, 118, 123, 123, 146, 146, 158, 158, 167, 167, 175, 175, 180, 180, 204, 204, 224, 224, 260, 260, 269, 269, 294, 294, 311, 311, 314, 314, 342, 342, 344, 344, 425, 425, 500, 500, 576, 576, 677, 677, 694, 694, 696, 696, 716, 716, 725, 725, 747, 747, 800, 800, 945, 945, 1025, 1025, 1050, 1050, 1060, 1060, 1063, 1063, 1126, 1126, 1128, 1128, 1134, 1134, 1136, 1136, 1222, 1222, 1224, 1224, 1258, 1258, 1279, 1279, 1301, 1301, 1318, 1318, 1354, 1354, 1425, 1425, 1431, 1431, 1454, 1454, 1460, 1460, 1467, 1467, 1477, 1477, 1479, 1479, 1493, 1493, 1534, 1534, 1566, 1566, 3045, 3045, 3046, 3046, 3128, 3128, 3131, 3131, 3171, 3171, 3172, 3172], "q = (0, 0, 1/2)": [-18, -18, 25, 25, 32, 32, 46, 46, 62, 62, 74, 74, 79, 79, 98, 98, 112, 112, 128, 128, 140, 140, 156, 156, 160, 160, 179, 179, 185, 185, 207, 207, 227, 227, 258, 258, 268, 268, 298, 298, 308, 308, 313, 313, 342, 342, 349, 349, 422, 422, 500, 500, 576, 576, 678, 678, 694, 694, 696, 696, 716, 716, 724, 724, 746, 746, 801, 801, 945, 945, 1025, 1025, 1050, 1050, 1060, 1060, 1063, 1063, 1125, 1125, 1130, 1130, 1132, 1132, 1136, 1136, 1222, 1222, 1223, 1223, 1258, 1258, 1278, 1278, 1301, 1301, 1317, 1317, 1358, 1358, 1423, 1423, 1430, 1430, 1453, 1453, 1461, 1461, 1467, 1467, 1477, 1477, 1480, 1480, 1492, 1492, 1534, 1534, 1567, 1567, 3045, 3045, 3046, 3046, 3128, 3128, 3131, 3131, 3171, 3171, 3172, 3172], "q = (0, 1/2, 1/2)": [-13, -13, 30, 30, 43, 43, 52, 52, 67, 67, 74, 74, 86, 86, 97, 97, 122, 122, 128, 128, 133, 133, 153, 153, 165, 165, 178, 178, 188, 188, 207, 207, 220, 220, 255, 255, 268, 268, 296, 296, 310, 310, 315, 315, 344, 344, 346, 346, 423, 423, 499, 499, 577, 577, 677, 677, 695, 695, 697, 697, 716, 716, 723, 723, 747, 747, 800, 800, 944, 944, 1028, 1028, 1048, 1048, 1059, 1059, 1066, 1066, 1125, 1125, 1130, 1130, 1131, 1131, 1137, 1137, 1221, 1221, 1223, 1223, 1257, 1257, 1278, 1278, 1301, 1301, 1318, 1318, 1354, 1354, 1427, 1427, 1429, 1429, 1452, 1452, 1461, 1461, 1470, 1470, 1477, 1477, 1481, 1481, 1492, 1492, 1531, 1531, 1567, 1567, 3045, 3045, 3046, 3046, 3128, 3128, 3131, 3131, 3171, 3171, 3172, 3172]}, "dispersion_cm-1": {"(ζ, 0, 0)": {"ζ = 0": [-38, -11, 0, 0, 0, 36, 52, 53, 53, 61, 76, 83, 86, 88, 90, 104, 112, "…", 3131, 3171, 3171, 3172, 3173], "ζ = 5/24*": [-38, 12, 15, 18, 25, 38, 38, 50, 56, 74, 76, 80, 83, 86, 96, "…", 3131, 3171, 3171, 3172, 3173], "ζ = 1/4*": [-38, 14, 17, 21, 29, 35, 39, 50, 58, 72, 78, 81, 83, 86, 96, "…", 3131, 3171, 3171, 3172, 3173], "ζ = 1/2": [-38, 16, 19, 21, 38, 46, 46, 48, 59, 59, 79, 84, 85, 90, 103, "…", 3131, 3171, 3171, 3172, 3173]}, "(0, ζ, 0)": {"ζ = 0": [-38, -11, 0, 0, 0, 36, 53, 53, 53, 61, 71, 83, 86, 89, 90, 104, 112, "…", 3131, 3171, 3172, 3172, 3172], "ζ = 1/4*": [-39, -11, 15, 23, 40, 45, 54, 58, 61, 61, 73, 81, 87, 88, 88, "…", 3131, 3171, 3172, 3172, 3172], "ζ = 1/2": [-39, -16, 18, 24, 41, 60, 62, 65, 66, 70, 70, 81, 85, 85, 89, "…", 3131, 3171, 3172, 3172, 3172]}, "(0, 0, ζ)": {"ζ = 0": [-38, -11, 0, 0, 0, 36, 52, 53, 58, 61, 72, 85, 86, 88, 90, 104, 112, "…", 3131, 3171, 3171, 3172, 3172], "ζ = 1/4*": [-34, 11, 14, 20, 21, 34, 43, 50, 62, 66, 69, 81, 81, 83, 94, "…", 3131, 3171, 3171, 3172, 3172], "ζ = 1/2": [-18, -18, 25, 25, 32, 32, 46, 46, 62, 62, 74, 74, 79, 79, 98, 98, 112, 112, 128, 128, 140, 140, 156, 156, 160, 160, 179, 179, 185, 185, "…", 3046, 3046, 3128, 3128, 3131, 3131, 3171, 3171, 3172, 3172]}}, "density_of_states": {"bin_width_cm-1": 200, "percent_of_modes": [22, 14, 5, 10, 2, 12, 11, 15, 0, 0, 0, 0, 0, 0, 0, 9], "percent_imaginary": 1.0}, "mean_frequency_cm-1": null, "zero_point_energy_meV_per_atom": null, "vibrational_entropy_J_per_K_mol_atoms": null, "isochoric_heat_capacity_J_per_K_mol_atoms": null}, "structure": {"cell": {"a": 8.542, "b": 6.125, "c": 9.855, "beta": 107.14}, "sites": [["Cu", "2e", 0, 0.2097, 0.25], ["C", "4g", 0.1748, 0.0786, 0.9652], ["C", "4g", 0.3228, 0.4006, 0.0996], ["N", "4g", 0.0538, 0.0735, 0.0281], ["N", "4g", 0.189, 0.0409, 0.3561], ["N", "4g", 0.2987, 0.2221, 0.9991], ["N", "4g", 0.3225, 0.0341, 0.825], ["N", "4g", 0.3883, 0.1927, 0.9106], ["H", "4g", 0.2132, 0.4974, 0.5712], ["H", "4g", 0.3411, 0.3338, 0.2055], ["H", "4g", 0.4288, 0.494, 0.094], ["Cl", "2e", 0, 0.5667, 0.25]], "relaxed_in": "r²SCAN+rVV10", "starting_structure": "a measured one from the Crystallography Open Database"}, "ground_state": {"method": "r²SCAN+rVV10", "program": "our DFT code", "energy_above_hull_meV_per_atom": 385, "magnetic_order": "none"}, "notes_on_the_results": {"notes": ["There are imaginary modes at 8 of the 8 wavevectors that were calculated. The lowest calculated mode is 39i cm⁻¹ at q = (0, 1/2, 0). It has 81% of its kinetic energy on Cu. Cu moves furthest. So the crystal would distort at 0 K, unless zero-point motion prevents it. Heat can make such a structure stable, which harmonic phonons can't show.", "The sums over the modes don't count as values, since they need every mode to be real. With every imaginary mode, which is 1.0% of all, taken as a real one of the same size, the sums over the zone give a mean frequency of 951 cm⁻¹, a zero-point energy of 176.8 meV per atom, and at 298 K an entropy of 14.6 and a heat capacity of 11.1 J/(K·mol of atoms). The lowest gap in the spectrum runs from 359 to 422 cm⁻¹."]}, "run_times": {"this_property": ["Our DFT code, r²SCAN+rVV10 single point, 308 runs: from 23 s (44 atoms, 128 k-points) to 3.2 min (88 atoms, 64 k-points) on 16 vCPUs, summing to 5.1 h.", "Our DFT code, r²SCAN DFPT permittivity and Born charges with their ground state (44 atoms, 80 k-points, further k-points of its own for the field's response): 2.9 min on 16 vCPUs (Intel Xeon).", "phonopy, phonon spectrum and thermal properties from given force constants (44 atoms): 18 s on 4 vCPUs (AMD EPYC).", "phonopy, phonon density of states from given force constants (44 atoms): 6 s on 4 vCPUs (AMD EPYC).", "phonopy, phonon dispersion from given force constants (44 atoms): 2 s on 4 vCPUs (AMD EPYC).", "Together these used 82 vCPU-hours."]}}